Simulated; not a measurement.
{"formula": "MgCr2Al10", "space_group": "Cmcm", "property": "relaxed structure and formation energy", "method": {"name": "r²SCAN", "program": "dft", "known_error": "On magnetic metals in our tests, it missed measured formation enthalpies by 0.08 eV per atom and volumes by 2% on average. Its competing phases and elements may have used any of our builds. Put on one zero, their energies agreed within 0.13 meV per atom in nine of ten, but about one magnetic run in fifty ended in another state."}, "notes": ["A learned potential took the relaxation's first steps, and DFT finished it. No distortion of lower symmetry was looked for, except any that an order of spins or orbitals brings, so the crystal may be unstable against one.", "The hull is built from a list of measured and predicted phases of these elements, in the same method. Most of those were relaxed by a learned potential and then loosely by DFT, which in a few left the potential's cell as it was.", "In our tests the cohesive energies of 22 transition metals missed by 0.4 eV per atom on average, and a compound carries its elements' errors in proportion.", "The states at the Fermi level are averaged over about 0.1 eV.", "A label such as Al1 counts that element's sites, in the structure's order.", "The formation energy is relative to hcp Mg, antiferromagnetic bcc Cr and fcc Al.", "Our list of phases has no other structure of this formula, so none was compared.", "r²SCAN puts the magnetic metals Cr, Fe and Co too low in energy beside many of their compounds, so one that has been made can seem unstable, most of all where that element is among its competing phases. In our tests, the formation energies of CoSb, Co₂P, Zr₂Co, HfCo₂, FeGe, FeSi and Cr₃Si lay about 0.1 to 0.2 eV per atom above measured ones, but those of Pt's alloys with Cr or Fe (CrPt₃, FePt, FePt₃ and Fe₃Pt) lay about as far below.", "r²SCAN can give a metal moments that are too large, or that the real one lacks, and can choose the wrong order."], "structure": {"cell": {"a": 9.026, "b": 10.418, "c": 9.022}, "sites": [["Mg", "4c", 0, 0.1376, 0.25], ["Cr", "8d", 0.25, 0.25, 0], ["Al", "8e", 0.2318, 0, 0], ["Al", "8f", 0, 0.1458, 0.5982], ["Al", "8f", 0, 0.3745, 0.0372], ["Al", "8g", 0.152, 0.6296, 0.25], ["Al", "8g", 0.2216, 0.3651, 0.25]], "relaxed_in": "r²SCAN", "before_relaxation": {"source": "a calculated one from the Alexandria database", "space_group": "Cmcm", "cell": {"a": 9.064, "b": 10.374, "c": 9.074}, "sites": [["Mg", "4c", 0, 0.1339, 0.25], ["Cr", "8d", 0.25, 0.25, 0], ["Al", "8e", 0.2326, 0, 0], ["Al", "8f", 0, 0.1436, 0.5959], ["Al", "8f", 0, 0.3725, 0.0301], ["Al", "8g", 0.1546, 0.6286, 0.25], ["Al", "8g", 0.2229, 0.3634, 0.25]]}}, "values": {"formation_energy_eV_per_atom": -0.057, "energy_above_hull_meV_per_atom": 78, "cohesive_energy_eV_per_atom": 3.49, "band_gap_eV": 0.0, "states_at_fermi_level_per_eV_per_atom": 0.38, "unenhanced_sommerfeld_coefficient_mJ_per_K2_per_mol_of_atoms": 0.9, "density_g_per_cm3": 3.12, "volume_Å3_per_atom": 16.31, "magnetic_order": "ferromagnetic", "kind_of_order_is_decided_in_this_method": true, "net_moment_μB_per_formula_unit": 5.06, "dimensions_of_bonding": 3, "is_polar": false, "nearest_neighbours_Å": {"Cr–Al": 2.57, "Al–Al": 2.68, "Mg–Al": 3.1}, "neighbours": {"Mg": "14 Al at 3.10 to 3.39 Å and 4 Cr at 3.40 Å", "Cr": "10 Al at 2.57 to 2.73 Å and 2 Mg at 3.40 Å [icosahedron]", "Al1": "2 Cr at 2.61 Å, 8 Al at 2.69 to 2.83 Å and 2 Mg at 3.39 Å", "Al2": "2 Cr at 2.66 Å, 8 Al at 2.68 to 3.04 Å and 2 Mg at 3.14 and 3.25 Å", "Al3 and Al5": "2 Cr at 2.57 to 2.62 Å, 8 Al at 2.68 to 2.93 Å and 1 Mg at 3.10 to 3.13 Å", "Al4": "9 Al at 2.71 to 3.04 Å, 2 Cr at 2.73 Å and 1 Mg at 3.14 Å"}, "lowest_mixture_of_other_formulas": [{"formula": "Mg3Cr2Al18", "space_group": "Fd-3m", "share_of_atoms": 0.59, "formation_energy_eV_per_atom": -0.089, "structure_is_from": "the Materials Project"}, {"formula": "CrAl3", "space_group": "I4/mmm", "share_of_atoms": 0.41, "formation_energy_eV_per_atom": -0.201, "structure_is_from": "the Materials Project"}], "energy_above_that_mixture_meV_per_atom": 78}, "run_times": {"relaxation_and_ground_state": ["The learned potential PET-OMat, first guess at the structure, which DFT may not use (26 atoms): 15 s on 4 vCPUs (AMD EPYC).", "r²SCAN single point, 2 runs (26 atoms): 10 s (72 k-points, light settings) and 33 s (32 k-points, spin-polarised) on 4 vCPUs (Intel Xeon).", "r²SCAN single point, 16 runs (spin-polarised): from 6 s (52 atoms, 36 k-points, light settings) to 58 s (52 atoms, 48 k-points, light settings) on 16 vCPUs, summing to 4.9 min.", "r²SCAN relaxation, 12 runs (spin-polarised): from 27 s (26 atoms, 108 k-points, 6 steps) to 2.7 min (104 atoms, 60 k-points, 4 steps) on 16 vCPUs, summing to 12 min.", "r²SCAN single point with band energies (26 atoms, 240 k-points, bands at 103 k-points, spin-polarised): 37 s on 16 vCPUs (AMD EPYC).", "Together these used 4.7 vCPU-hours."]}}